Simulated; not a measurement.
{"formula": "CaBiO3", "space_group": "R3", "property": "band gap under pressure", "method": {"name": "r²SCAN, from cells of slightly less and more volume with the shape and atoms relaxed, at 0 K", "program": "dft", "known_error": "In our tests of r²SCAN on nine mostly stiff crystals without moments, the gap's dE/d ln V was on average 1.0 eV from the measured one and its dE/dP 7 meV per GPa, though a soft crystal's error per GPa can be many times that."}, "notes": ["The slopes leave out spin–orbit coupling, which can change them.", "The remaining notes are on the crystal's structure and ground state.", "The gap in r²SCAN is typically 20 to 30% too narrow, by our tests."], "structure": {"cell": {"a": 5.881, "c": 14.836}, "sites": [["Ca", "3a", 0, 0, 0], ["Ca", "3a", 0, 0, 0.2218], ["Bi", "3a", 0, 0, 0.5028], ["Bi", "3a", 0, 0, 0.7159], ["O", "9b", 0.0677, 0.3403, 0.7813], ["O", "9b", 0.0711, 0.6801, 0.2821]], "relaxed_in": "r²SCAN", "starting_structure": "a calculated one from the Open Quantum Materials Database"}, "values": {"gap_slope_with_pressure_meV_per_GPa": 29.4, "gap_slope_with_log_volume_eV": -2.78, "least_direct_gap_slope_with_log_volume_eV": -3.24, "hydrostatic_bulk_modulus_GPa": 94.5}, "ground_state": {"method": "r²SCAN", "program": "dft", "energy_above_hull_meV_per_atom": 0, "band_gap_eV": 2.26, "band_gap_with_spin_orbit_eV": 2.23, "magnetic_order": "none"}, "notes_on_the_results": {"notes": ["With 2% less and more volume (steps of 0.02 in ln V), and the shape and atoms relaxed, the pressure changes by +1.98 and −1.80 GPa, which is a bulk modulus of 94.5 GPa. Each 1% of volume changes a by 0.22% and c by 0.56%.", "The r²SCAN gap changes by +59 meV when squeezed and by −52 meV when stretched, so dE/d ln V is −2.78 eV and dE/dP is 29.4 meV per GPa.", "The least direct gap changes by +68 meV when squeezed and by −62 meV when stretched, so its dE/d ln V is −3.24 eV and its dE/dP is 34.3 meV per GPa."]}, "run_times": {"this_property": ["r²SCAN relaxation in a fixed cell, 5 runs (10 atoms, 320 k-points): from 15 s (4 steps) to 43 s (8 steps) on 16 vCPUs (AMD EPYC), summing to 2.0 min.", "r²SCAN single point with band energies, 3 runs (10 atoms, 4×4×4 k-mesh, bands at 46 k-points): 12 to 13 s each on 4 vCPUs (AMD EPYC), summing to 37 s.", "Together these used 35 vCPU-minutes."]}}